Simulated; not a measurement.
{"formula": "Y6BiAs3Se2", "space_group": "C2/m", "property": "orbital make-up of the electronic states", "method": {"name": "r²SCAN+rVV10, with Löwdin's projections of the states", "program": "our DFT code", "known_error": "In our tests on 61 crystals, our DFT code and VASP agreed within 0.05 eV on a centre and 1 point on a share nine times in ten, but another choice of orbitals often changes a share by 10 to 60% of itself, and typically moves a centre by 0.1 eV, or by 0.3 for an early metal's d and 0.7 for a metal's p."}, "notes": ["Our DFT code projects the states on free atoms' orbitals, made orthogonal by Löwdin's method, and our own script averages over energy, so counts and shares are approximate.", "A shell's centre is the mean energy of the middle 80% of its filled states, over all its element's atoms, and its marks are the means around their 10% and 90% points. Its count includes its share of the bonds, so a formally empty shell has one too.", "Energies are from the Fermi level, and states are counted down to −17 eV. A shell may have gaps between its marks, so its centre is a mean and needn't be a level. Weight in a distant band can pull a mark far out, and the centre too.", "Densities of states are of both spins, and are converged to about 5%, except beside narrow peaks and in dips. Those at the Fermi level are averaged over about 0.1 eV, so beside a steep edge they take in its tail.", "The rest of the states lies in shells that aren't named, such as most elements' outer s, or in no orbital, as between the atoms. Most metals' empty p shells aren't projected on, so their neighbours' counts and shares take in part of that weight.", "The d shell of Y is wide enough to take in part of the neighbours' states, so its weight in the filled states and at the Fermi level can be too high.", "These states are calculated without spin–orbit coupling, which would split Bi 6p and Se 4p."], "values": {"filled_shells": {"Y 4d": {"electrons_per_atom": 2.0, "centre_eV": null, "lower_mark_eV": null, "upper_mark_eV": -0.8}, "Bi 6s": {"electrons_per_atom": 1.5, "centre_eV": -11.3, "lower_mark_eV": -11.8, "upper_mark_eV": -10.6}, "Bi 6p": {"electrons_per_atom": 3.8, "centre_eV": -2.65, "lower_mark_eV": -4.5, "upper_mark_eV": -1.5}, "As 4s": {"electrons_per_atom": 1.5, "centre_eV": -11.35, "lower_mark_eV": -11.7, "upper_mark_eV": -10.9}, "As 4p": {"electrons_per_atom": 4.0, "centre_eV": -3.28, "lower_mark_eV": -4.6, "upper_mark_eV": -2.3}, "Se 4p": {"electrons_per_atom": 4.7, "centre_eV": -4.72, "lower_mark_eV": -5.6, "upper_mark_eV": -3.3}}, "states_at_the_fermi_level_per_eV_per_atom": 0.29, "mean_states_per_eV_per_atom_in_ranges_from_the_fermi_level": {"−1.5 to 0 eV": 0.15, "−0.3 to 0 eV": 0.25, "0 to 0.3 eV": 0.31, "0 to 1.5 eV": 0.47}, "shares_at_the_fermi_level_percent": {"Y 4d": 82, "As 4p": 6, "Se 4p": 4, "Bi 6p": 3, "the rest": 5}, "states_at_the_fermi_level_per_eV_per_atom_of_its_element": {"Y 4d": 0.48, "Bi 6s": 0.002, "Bi 6p": 0.12, "As 4s": 0.003, "As 4p": 0.068, "Se 4p": 0.065}}, "structure": {"cell": {"a": 18.117, "b": 4.139, "c": 8.335, "beta": 103.76}, "sites": [["Y", "4i", 0.1644, 0, 0.5902], ["Y", "4i", 0.1729, 0, 0.078], ["Y", "4i", 0.4982, 0, 0.2655], ["Bi", "2a", 0, 0, 0], ["As", "2c", 0, 0, 0.5], ["As", "4i", 0.3337, 0, 0.1689], ["Se", "4i", 0.3313, 0, 0.6637]], "relaxed_in": "r²SCAN+rVV10", "starting_structure": "a calculated one from the Alexandria database"}, "ground_state": {"method": "r²SCAN+rVV10", "program": "our DFT code", "energy_above_hull_meV_per_atom": 27, "magnetic_order": "none"}, "notes_on_the_results": {"notes": ["Part of Y 4d lies far down, among the s bands, which pull its lower mark down to −9.5 eV, and can pull its centre too, which comes out at −3.56 eV, so neither is given as a value.", "Within 1.5 eV of the Fermi level the density of states, per eV and atom and averaged over about 0.1 eV, is highest (0.74) at the upper end of that range. Within 1.5 eV of the Fermi level it is lowest (0.077) at −1.00 eV."]}, "run_times": {"this_property": ["Our DFT code, r²SCAN+rVV10 single point with density of states (12 atoms, 405 k-points, 2,048-point k-mesh for the density of states): 95 s on 16 vCPUs (AMD EPYC)."]}}